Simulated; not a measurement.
{"formula": "Sr2VO4", "space_group": "Pna2_1", "property": "surface energy and band edges", "of": {"face": "(0 0 1)", "terminations": ["half a plane of SrO, with O at 0.71 Å beneath it as cut", "half a plane of SrO, with Sr at 0.78 Å beneath it as cut"]}, "method": {"name": "r²SCAN+U (U = 1 eV on V) on a slab", "program": "dft"}, "notes": ["The cut leaves half of one plane on each side, and a face that ends in a whole plane can have very different values.", "The cut breaks 18.4 Sr–O (2.46 to 2.85 Å) and 1.2 V–O (1.78 Å) bonds per nm², for the two new faces together.", "The slab's two sides differ, so its energy and stress are their means, and any pair of numbers is in the order of the terminations.", "In the slab's middle, the orbitals that have a U started from the crystal's own filling. Near its faces they went on from a thinner slab's, which had started from that too. The free atoms were slightly shaken. The outer ions' other fillings weren't searched, and one may lie lower.", "The slab is bare and stoichiometric. A learned potential (PET-OMat) chose its cut and starting positions, from which r²SCAN+U relaxed it, with its middle held.", "The remaining notes are on the crystal's structure and ground state.", "r²SCAN+U can choose the wrong magnetic order, or give one to a crystal that really has none.", "A U can give moments to a compound with one d electron that really has none, as it does the metal SrVO₃, and VO₂, whose ions really pair."], "caution": "Some of these results are doubtful; see the notes after them.", "structure": {"cell": {"a": 14.03, "b": 5.805, "c": 10.136}, "sites": [["Sr", "4a", 0.0493, 0.2311, 0], ["Sr", "4a", 0.1205, 0.1903, 0.3569], ["Sr", "4a", 0.1301, 0.7292, 0.778], ["Sr", "4a", 0.2049, 0.6919, 0.1333], ["V", "4a", 0.0283, 0.2754, 0.6471], ["V", "4a", 0.2227, 0.6974, 0.4886], ["O", "4a", 0.0273, 0.4695, 0.2174], ["O", "4a", 0.012, 0.0647, 0.7693], ["O", "4a", 0.046, 0.7837, 0.0047], ["O", "4a", 0.1384, 0.3854, 0.5845], ["O", "4a", 0.1222, 0.8641, 0.5362], ["O", "4a", 0.2089, 0.4501, 0.9251], ["O", "4a", 0.1992, 1.14, 0.1315], ["O", "4a", 0.2426, 0.5074, 0.3535]], "relaxed_in": "r²SCAN+U (U = 1 eV on V)", "starting_structure": "a calculated one from the Materials Project", "slab": {"atoms": 168, "thickness_A": 30.4, "surface_cell": {"a": 5.8, "b": 14.03, "gamma": 90.0}}}, "values": {"mean_surface_energy_J_per_m2": null, "ionisation_energy_eV": null, "electron_affinity_eV": null}, "ground_state": {"method": "r²SCAN+U", "program": "dft", "energy_above_hull_meV_per_atom": 8, "magnetic_order": "antiferromagnetic"}, "notes_on_the_results": {"notes": ["Those differ slightly, which adds to the error of any difference between the runs, and can by itself fail a check.", "The slab, or the cell that it's set against, may not have kept the crystal's state of spins and orbitals, since the slab has under a quarter of that cell's gap. More than 3.5 Å below the face, neighbouring atoms move 0.5 Å against each other as the slab relaxes, so it may no longer be a piece of this crystal. So its figures are unreliable, and none is given as a value.", "The remaining notes are on the crystal's structure and ground state.", "The crystal's relaxation moved far from the starting structure.", "Another structure of this formula, a measured one (COD 1008477) in space group I4/mmm, lies 8 meV per atom below the crystal."], "on_the_method": {"known_error": "None applies, since it gives no value."}}, "run_times": {"this_property": ["The learned potential PET-OMat, first guess at the structure, which DFT may not use (56 atoms): 15 s on 4 vCPUs (AMD EPYC).", "The learned potential PET-OMat, screening and relaxations of candidate slabs, 7 runs: from 8 s (at most 96 atoms) to 18 min (at most 200 atoms, 11 faces) on 16 vCPUs, summing to 26 min.", "r²SCAN+U single point, 4 runs (168 atoms, spin-polarised, cell with vacuum): from 35 min (4 k-points) to 2.1 h (8 k-points) on 32 vCPUs, summing to 4.8 h.", "r²SCAN+U single point, 21 runs (spin-polarised): from 41 s (56 atoms, 16 k-points) to 15 min (168 atoms, 8 k-points, cell with vacuum) on 16 vCPUs (AMD EPYC), summing to 99 min.", "r²SCAN+U single point, 9 runs (spin-polarised, cell with vacuum): from 12 min (112 atoms, 40 k-points) to 1.8 h (168 atoms, 40 k-points) on 32 vCPUs, summing to 6.8 h.", "r²SCAN+U relaxation in a fixed cell (56 atoms, 6 k-points, spin-polarised, cell with vacuum, 33 steps): 91 min on 16 vCPUs (AMD EPYC).", "r²SCAN+U relaxation in a fixed cell, 11 runs (spin-polarised): from 2.3 min (56 atoms, 24 k-points, 6 steps) to 61 min (168 atoms, 8 k-points, cell with vacuum, 21 steps) on 16 vCPUs (AMD EPYC), summing to 2.6 h.", "r²SCAN+U relaxation in a fixed cell, 4 runs (spin-polarised): from 16 min (56 atoms, 320 k-points, 7 steps) to 68 min (168 atoms, 21 k-points, cell with vacuum, 7 steps) on 32 vCPUs, summing to 2.5 h.", "r²SCAN+U single point with band energies, 3 runs (spin-polarised): from 25 s (56 atoms, 8 k-points, bands at 1 k-point) to 22 min (168 atoms, 10 k-points, bands at 22 k-points, cell with vacuum) on 16 vCPUs (AMD EPYC), summing to 34 min.", "r²SCAN+U single point with band energies (168 atoms, 40 k-points, bands at 22 k-points, spin-polarised, cell with vacuum): 33 min on 32 vCPUs (AMD EPYC).", "HSE06 single point with band energies (56 atoms, 8 k-points, bands at 2 k-points, spin-polarised): 2.4 min on 32 vCPUs (AMD EPYC).", "HSE06 single point (56 atoms, 6 k-points, spin-polarised, cell with vacuum): 1.8 h on 16 vCPUs (AMD EPYC).", "HSE06 single point, 2 runs (112 atoms, spin-polarised, cell with vacuum): 5.7 h (6 k-points) and 10 h (8 k-points) on 32 vCPUs (Intel Xeon).", "r²SCAN+U single point, with its SCF unconverged, 2 runs (168 atoms, 8 k-points, spin-polarised, cell with vacuum): 52 to 62 min each on 32 vCPUs (AMD EPYC).", "r²SCAN+U single point, out of memory, 3 runs (168 atoms, spin-polarised, cell with vacuum): from 24 s (8 k-points) to 44 s (40 k-points) on 32 vCPUs, summing to 1.7 min.", "HSE06 single point, with its SCF unconverged (112 atoms, 8 k-points, spin-polarised, cell with vacuum): 42 min on 32 vCPUs (Intel Xeon).", "Together these used 1205 vCPU-hours.", "These runs were for 7 cuts of its faces together."]}}